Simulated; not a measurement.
{"formula": "Sc2Te5O13", "space_group": "P-1", "property": "band gap under pressure", "method": {"name": "r²SCAN+rVV10, from cells of slightly less and more volume with the shape and atoms relaxed, at 0 K", "program": "dft", "known_error": "In our tests of r²SCAN on nine mostly stiff crystals without moments, the gap's dE/d ln V was on average 1.0 eV from the measured one and its dE/dP 7 meV per GPa, though a soft crystal's error per GPa can be many times that."}, "notes": ["The slopes leave out spin–orbit coupling, which can change them.", "The remaining notes are on the crystal's structure and ground state.", "The gap in r²SCAN+rVV10 is typically 20 to 30% too narrow, by our tests."], "structure": {"cell": {"a": 6.598, "b": 8.531, "c": 10.371, "alpha": 86.46, "beta": 86.27, "gamma": 74.06}, "sites": [["Sc", "2i", 0.0105, 0.2548, 0.2463], ["Sc", "2i", 0.4478, 0.9563, 0.8093], ["Te", "2i", 0.1432, 0.86, 0.0991], ["Te", "2i", 0.1648, 0.2983, 0.6374], ["Te", "2i", 0.2657, 0.8984, 0.478], ["Te", "2i", 0.2888, 0.3813, 0.9745], ["Te", "2i", 0.4545, 0.4114, 0.2992], ["O", "2i", 0.0256, 0.8543, 0.5666], ["O", "2i", 0.0471, 0.3286, 0.0509], ["O", "2i", 0.0673, 0.7721, 0.2827], ["O", "2i", 0.0785, 0.5126, 0.6962], ["O", "2i", 0.1422, 0.0022, 0.9111], ["O", "2i", 0.2301, 0.0171, 0.1844], ["O", "2i", 0.3051, 0.7309, 0.7784], ["O", "2i", 0.3192, 0.2444, 0.2915], ["O", "2i", 0.3367, 0.0072, 0.6148], ["O", "2i", 0.3543, 0.2178, 0.7703], ["O", "2i", 0.3504, 0.4932, 0.1171], ["O", "2i", 0.449, 0.6854, 0.5193], ["O", "2i", 0.4794, 0.1763, 0.0152]], "relaxed_in": "r²SCAN+rVV10", "starting_structure": "a calculated one from the Materials Project"}, "values": {"gap_slope_with_pressure_meV_per_GPa": -48.1, "gap_slope_with_log_volume_eV": 2.55, "least_direct_gap_slope_with_log_volume_eV": 2.45, "hydrostatic_bulk_modulus_GPa": 53.0}, "ground_state": {"method": "r²SCAN+rVV10", "program": "dft", "energy_above_hull_meV_per_atom": 0, "band_gap_eV": 3.23, "band_gap_with_spin_orbit_eV": 3.2, "magnetic_order": "none"}, "notes_on_the_results": {"notes": ["With 2% less and more volume (steps of 0.02 in ln V), and the shape and atoms relaxed, the pressure changes by +1.14 and −0.98 GPa, which is a bulk modulus of 53.0 GPa. Each 1% of volume changes a by 0.20%, b by 0.33% and c by 0.49%, and the angles too.", "The r²SCAN+rVV10 gap changes by −52 meV when squeezed and by +50 meV when stretched, so dE/d ln V is 2.55 eV and dE/dP is −48.1 meV per GPa.", "The least direct gap changes by −50 meV when squeezed and by +48 meV when stretched, so its dE/d ln V is 2.45 eV and its dE/dP is −46.1 meV per GPa."]}, "run_times": {"this_property": ["r²SCAN+rVV10 relaxation in a fixed cell, 9 runs (40 atoms, 72 k-points): from 62 s (4 steps) to 2.3 min (8 steps) on 16 vCPUs (AMD EPYC), summing to 15 min.", "r²SCAN+rVV10 single point with band energies, 3 runs (40 atoms, 18 k-points): from 22 s (bands at 44 k-points) to 27 s (bands at 40 k-points) on 16 vCPUs (AMD EPYC), summing to 72 s.", "Together these used 4.4 vCPU-hours."]}}